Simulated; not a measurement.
{"formula": "Ba6Ru3O14", "space_group": "P3", "property": "a calculation that gave no result", "of": {"calculation": "a search for hops in a learned potential", "settings": {"ion": "O", "by": "vacancy"}}, "method": {"name": "a search for hops in a learned potential, for the crystal as relaxed in r²SCAN", "program": "UPET 0.3.1, and the DFT code"}, "notes": ["The remaining notes are on the crystal's structure and ground state.", "Without a U, r²SCAN can turn an insulating oxide or halide with moments into a metal.", "r²SCAN can give a metal moments that are too large, or that the real one lacks, and can choose the wrong order."], "caution": "The crystal's structure or ground state is in some doubt; see the notes after the results.", "structure": {"cell": {"a": 9.549, "c": 5.228}, "sites": [["Ba", "3d", 0.0096, 0.4399, 0], ["Ba", "3d", 0.3122, 0.2261, 0.465], ["Ru", "1a", 0, 0, 0.0238], ["Ru", "1b", "1/3", "2/3", 0.5598], ["Ru", "1c", "2/3", "1/3", 0.7047], ["O", "1a", 0, 0, 0.6836], ["O", "1b", "1/3", "2/3", 0.2195], ["O", "3d", 0.0549, 0.1949, 0.1644], ["O", "3d", 0.1997, 0.7297, 0.6879], ["O", "3d", 0.4681, 0.2713, 0.9133], ["O", "3d", 0.5276, 0.1348, 0.5017]], "relaxed_in": "r²SCAN", "starting_structure": "a calculated one from the Alexandria database"}, "ground_state": {"method": "r²SCAN", "program": "dft", "energy_above_hull_meV_per_atom": 99, "magnetic_order": "ferrimagnetic", "kind_of_order_is_decided_in_this_method": false}, "notes_on_the_results": {"notes": ["No barrier is given for O by vacancies, since the search in the learned potential failed to reach the saddle of a hop that may decide the barrier. So DFT had no sound path to calculate. The search ran in the learned potential PET-OMat, in a supercell of 46 atoms that repeats every 9.5 Å, with the crystal's lattice held. The vacancy and its saddles were then relaxed again in a cell of 276 atoms (18.4 Å), whose energies are given. The vacancy is split, with one O between two empty sites, O2 and O4, that lie 2.96 Å apart (that O has 1 Ru at 1.78 Å). It is 0.06 eV higher when spread out, with 2 O atoms off their sites in place of 3, whose sites span 5.83 Å; 0.09 eV higher when spread out, with 2 O atoms off their sites in place of 3, whose sites span 6.23 Å; 0.14 eV higher when split, with one O between two empty sites, O1 and O3, that lie 3.01 Å apart (that O has 1 Ru at 1.78 Å); and 0.28 eV higher when split, with one O between two empty sites, O4 and O6, that lie 3.35 Å apart (that O has 1 Ru at 1.86 Å and 3 Ba at 2.61 to 2.99 Å). A plain vacancy at O1 or O2 or O3 or O4 or O6 isn't stable. Energies are counted from the vacancy's lowest form. The vacancy's lowest hops are one from the split form on O2/O4 to the split form on O2/O4, in which the vacancy only turns in place, 2 atoms moving by 1.89 and 1.89 Å, with its saddle at 0.22 eV; one from the split form on O1/O3 to the split form on O1/O3, in which the vacancy only turns in place, 2 atoms moving by 1.97 and 1.97 Å, at 0.34 eV (0.51 in the smaller cell); one from the split form on O3/O5 to O5, of 1.51 Å, at 0.35 eV; one from the split form on O4/O6 to the split form on O3/O5, in which 3 atoms move, but not in step, by 2.72, 1.59 and 1.51 Å, at 0.37 eV (0.52 in the smaller cell); one from the spread-out form on O2/O4/O5 to the spread-out form on O2/O4/O5, in which 4 atoms move, but not in step, by 2.02, 2.02, 1.33 and 1.33 Å, at 0.42 eV. Of 80 candidate hops, 56 were followed to a saddle. The search dropped 5 of the 80 beforehand, for lying over about 5 eV halfway or for sliding to another resting place. As the potential relaxes them, without DFT, the hops that it followed to a saddle cross the crystal in the ab plane at 0.70 eV, which is at best an upper limit. That figure doesn't count as a value. Halfway along, and roughly relaxed by the potential in the smaller cell, 3 hops whose saddles weren't reached lie at 0.26 eV (though its saddle is probably over 0.58), 0.39 eV (though its saddle is probably over 0.58) and 0.69 eV. The search broke down there, so that is no result. One of their bands had its highest image at 1.80 eV when given up, which is no result either. Every barrier, place, length and energy here, but the perfect crystal's, comes from structures that the learned potential relaxed and DFT didn't. Fixed settings of the search for hops, unless a run says otherwise: BFGS relaxes the defect's forms to 0.015 eV/Å or for 150 steps, whichever comes first. Each hop is first relaxed halfway along, in up to 5 of the roomiest ways past the atoms in between. Only hops that may bear on a barrier, and a few more, get a band, by one of those ways. Another way gets one only if its middle lies below that band's top, so a lower way can be missed. A band starts with 5 to 9 images between its ends, and has springs of 1 eV/Å² and the improved tangent. FIRE moves it to 0.3 eV/Å or for 25 steps, and then, with its top image climbing and looser limits for the others, to 0.04 eV/Å or for 80 steps. A band that passes a resting place is split there. A top image that hasn't settled is then moved on its own, by BFGS. A hop is given up if its ends relax to other places, if over 0.12 eV/Å is left on its top image, or if an atom jumps over 2.2 Å between images. In a larger cell BFGS relaxes each form and saddle to 0.01 eV/Å or for 110 steps, with a saddle kept from moving along its unstable mode, or along its band if none is found. It counts as lost there if its fastest atom's distance to one of its 4 nearest neighbours changes by over 0.3 Å. Any band still running 120 minutes into the search is stopped, and so is any relaxation at 180 minutes. Fixed settings of the denser bands in PET-OMat: up to 12 hops that still have no saddle, and may decide the easiest path or the barrier that was asked for, get such bands from two starts, and keep the lower. Those have 7 to 35 images between their ends, whatever number the run has set, and springs of 5 eV/Å². FIRE moves them whole for up to 250 steps, and only then do their top images climb, by BFGS. They are given up 220 minutes into the search, and in this potential the search's other two limits on time are 180 minutes longer than usual. Within one search, any second potential only recalculates the energies, with no atom moved, and its figures aren't given here.", "The remaining notes are on the crystal's structure and ground state.", "A distortion to a lower symmetry strains the crystal by up to 0.6% and shifts atoms by up to 0.08 Å, which is averaged out in the structure that is given.", "The ground state's Fermi level lies about 0.1 eV above a gap of about 0.5 eV, with 1 electron between them for every 23 atoms, and about 0.5 eV below a gap of about 0.3 eV, with 3 holes between them for every 23 atoms.", "The ground state leaves out spin–orbit coupling, which is strong on Ru, and can change or remove the moments, and with them the order and any gap."]}, "run_times": {"this_calculation": ["The learned potential PET-OMat, relaxations and nudged elastic bands for a vacancy's hops, then single points of the smaller cell in MACE-MPA-0 (45 atoms, at least 56 paths, minima and saddles relaxed again with 275 atoms): 3.3 h on 16 vCPUs (AMD EPYC)."]}}